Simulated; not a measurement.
{"formula": "Ba2MoO5", "space_group": "I4mm", "property": "electric field gradients and quadrupole couplings", "method": {"name": "r²SCAN", "program": "dft", "known_error": "In our tests on 74 crystals, 83 quadrupole couplings of various elements lay typically 10% from the measured ones, and within 25% four times in five, though small ones can be far off."}, "notes": ["The gradients are for atoms at rest. Vzz is the tensor's principal value of largest size. A coupling is the size of eQVzz/h, for the isotope's tabulated quadrupole moment Q (Stone, IAEA, INDC(NDS)-0833, 2021). A site's number counts its element's sites in the structure's order.", "The remaining notes are on the crystal's structure and ground state.", "In a wide-gap oxide of Ti, V, Nb, Ta, Mo or W, the gap in r²SCAN is typically 0 to 15% below the measured edge of absorption, by our tests."], "caution": "Some of these results are doubtful; see the notes after them.", "structure": {"cell": {"a": 6.161, "c": 7.734}, "sites": [["Ba", "4b", 0, 0.5, 0], ["Mo", "2a", 0, 0, 0.254], ["O", "2a", 0, 0, 0.4802], ["O", "8c", 0.2087, 0.2087, 0.1916]], "relaxed_in": "r²SCAN", "starting_structure": "a calculated one from the Alexandria database"}, "values": {"sites": {"Ba": {"Vzz_1e21_V_per_m2": 5.41, "asymmetry": 0.82, "isotope": "137Ba", "quadrupole_coupling_size_MHz": 30.9, "highest_NQR_line_MHz": 17.1}, "Mo": {"Vzz_1e21_V_per_m2": 17.0, "asymmetry": 0.0, "isotope": "95Mo", "quadrupole_coupling_size_MHz": 9.06, "highest_NQR_line_MHz": 2.72}, "O1": {"Vzz_1e21_V_per_m2": 1.03, "asymmetry": 0.0, "Vzz_axis": "along c (towards a neighbouring Mo)", "isotope": "17O", "quadrupole_coupling_size_MHz": 0.636, "highest_NQR_line_MHz": 0.191}, "O2": {"Vzz_1e21_V_per_m2": 3.91, "asymmetry": 0.21, "Vzz_axis": "at 50° to its shortest bond (to Mo)", "isotope": "17O", "quadrupole_coupling_size_MHz": 2.42, "highest_NQR_line_MHz": 0.72}}}, "ground_state": {"method": "r²SCAN", "program": "dft", "energy_above_hull_meV_per_atom": 96, "magnetic_order": "none"}, "notes_on_the_results": {"notes": ["By Löwdin's projections, O1's p orbital along the axis of Vzz holds 1.52 electrons, and the two across it 1.60 each on average; O2's p orbital along the axis of Vzz holds 1.58 electrons, and the two across it 1.66 each on average. These counts move charge from anions to cations, so they compare only between sites with like neighbours, and to about 0.03 electron. In our tests an imbalance of under 0.2 electron followed the gradient poorly.", "Where the asymmetry is near 1, Vzz's sign and axis say little.", "The remaining notes are on the crystal's structure and ground state.", "The crystal lies 96 meV per atom above another structure of this formula, one built by analogy with a form of Ba₂IrO₅, in space group Pna2_1."]}, "run_times": {"this_property": ["r²SCAN single point with electric field gradients (8 atoms, 7×7×7 k-mesh): 11 s on 4 vCPUs (AMD EPYC).", "r²SCAN single point (8 atoms, 7×7×7 k-mesh): 15 s on 4 vCPUs (AMD EPYC).", "Together these used 1.7 vCPU-minutes."]}}